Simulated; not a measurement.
{"formula": "ScMgZnAl", "space_group": "F-43m", "property": "relaxed structure and formation energy", "method": {"name": "r²SCAN", "program": "dft", "known_error": "On alloys and other crystals with few anions or none in our tests, it missed measured formation enthalpies by 0.05 eV per atom and volumes by 1.5% on average. Its competing phases and elements may have used any of our builds. Put on one zero, their energies agreed within 0.13 meV per atom in nine of ten, but about one magnetic run in fifty ended in another state."}, "notes": ["A learned potential took the relaxation's first steps, and DFT finished it. No distortion of lower symmetry was looked for, except any that an order of spins or orbitals brings, so the crystal may be unstable against one.", "The hull is built from a list of measured and predicted phases of these elements, in the same method. Most of those were relaxed by a learned potential and then loosely by DFT, which in a few left the potential's cell as it was.", "In our tests the cohesive energies of 22 transition metals missed by 0.4 eV per atom on average, and a compound carries its elements' errors in proportion.", "The states at the Fermi level are averaged over about 0.1 eV.", "The formation energy is relative to hcp Sc (ferromagnetic in r²SCAN, unlike the real metal; the moments lower that metal by about 40 meV per Sc atom), hcp Mg, hcp Zn and fcc Al.", "Our list of phases has no other structure of this formula, so none was compared."], "structure": {"cell": {"a": 6.636}, "sites": [["Sc", "4a", 0, 0, 0], ["Mg", "4b", 0.5, 0.5, 0.5], ["Zn", "4c", 0.25, 0.25, 0.25], ["Al", "4d", 0.75, 0.75, 0.75]], "relaxed_in": "r²SCAN", "before_relaxation": {"source": "a calculated one from the Open Quantum Materials Database", "space_group": "F-43m", "cell": {"a": 6.662}, "sites": [["Sc", "4a", 0, 0, 0], ["Mg", "4b", 0.5, 0.5, 0.5], ["Zn", "4c", 0.25, 0.25, 0.25], ["Al", "4d", 0.75, 0.75, 0.75]]}}, "values": {"formation_energy_eV_per_atom": -0.267, "energy_above_hull_meV_per_atom": 100, "cohesive_energy_eV_per_atom": 2.97, "band_gap_eV": 0.0, "states_at_fermi_level_per_eV_per_atom": 0.25, "unenhanced_sommerfeld_coefficient_mJ_per_K2_per_mol_of_atoms": 0.59, "density_g_per_cm3": 3.67, "volume_Å3_per_atom": 18.26, "magnetic_order": "none", "dimensions_of_bonding": 3, "is_polar": false, "nearest_neighbours_Å": {"Mg–Al": 2.87, "Mg–Zn": 2.87, "Sc–Zn": 2.87}, "neighbours": {"Sc": "4 Zn at 2.87 Å, 4 Al at 2.87 Å and 6 Mg at 3.32 Å", "Mg": "4 Zn at 2.87 Å, 4 Al at 2.87 Å and 6 Sc at 3.32 Å", "Zn": "4 Sc at 2.87 Å, 4 Mg at 2.87 Å and 6 Al at 3.32 Å", "Al": "4 Mg at 2.87 Å, 4 Sc at 2.87 Å and 6 Zn at 3.32 Å"}, "lowest_mixture_of_other_formulas": [{"formula": "ScZnAl", "space_group": "P6_3mc", "share_of_atoms": 0.75, "formation_energy_eV_per_atom": -0.489, "structure_is_from": "our own calculations"}, {"formula": "Mg", "share_of_atoms": 0.25}], "energy_above_that_mixture_meV_per_atom": 100}, "notes_on_the_results": {"notes": ["No lower state came from starting with parallel or opposed spins. The first, coarse run had moments, which died in the relaxation.", "Its electrons could fill whole bands, but these overlap the next by at least 0.99 eV."]}, "run_times": {"relaxation_and_ground_state": ["The learned potential PET-MAD, first guess at the structure, which DFT may not use (4 atoms): 16 s on 4 vCPUs (AMD EPYC).", "r²SCAN single point, 8 runs: from 4 s (4 atoms, 432 k-points, light settings) to 13 s (8 atoms, 256 k-points, spin-polarised, light settings) on 4 vCPUs (Intel Xeon), summing to 61 s.", "r²SCAN relaxation, 3 runs (4 atoms): from 12 s (8×8×8 k-mesh, spin-polarised, 2 steps) to 12 s (14×14×14 k-mesh, 4 steps) on 4 vCPUs (Intel Xeon), summing to 36 s.", "r²SCAN single point with band energies (4 atoms, 9×9×9 k-mesh, bands at 108 k-points): 17 s on 4 vCPUs (Intel Xeon).", "Together these used 8.7 vCPU-minutes."]}}